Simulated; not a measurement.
{"material": "amorphous SiO₂/largely crystalline HfO₂ with an oxide layer of 75% Ge and 25% Dy", "family": "dipole layers between amorphous silica and largely crystalline hafnia", "design": {"dopant": "Dy", "codopant": "Ge", "share": 75}, "added_cations_1e14_per_cm2": {"Dy": 1.81, "Ge": 5.44}, "method": "Learned potentials made this structure. NEP89 quenched the two films, and PET-MAD relaxed them, and then, with every mass set to 25 u, melted the middle of the stack at 5000 K, held it at 3200 K for 4.5 ps, cooled it to 1400 K in 9 ps and then to 100 K, and relaxed it. r²SCAN in our DFT code at 500 eV (PAW, Γ point, dipole correction) then relaxed it for up to 12 steps, towards 0.12 eV/Å. Atoms tagged 0 stayed where the potentials put them, and those tagged 2 moved as one body. The undoped stacks' and crystalline oxides' values were calculated beforehand in our DFT code, with the same PAW files. A threshold shift is the vacuum step of a blank, which is the same stack with a layer of HfO₂, less this stack's. The learned potential is poor for open 4f shells, so it melted Y in place of Dy, and only the DFT relaxation tells the two apart. There Dy is trivalent, with its 4f electrons held in the core, so their levels are left out of the gap.", "check_against_measurements": "This method missed its check: for six elements, differences between mean shifts were 0.32 V off, where 0.25 was allowed and predicting no change gives 0.44. That supports a large change's direction, and not its size. The other quantities are unchecked. Measured with Dy alone, in other stacks: about −0.25 V from a 1 nm cap, of which an unknown share reached the interface (Van Elshocht et al., Journal of Vacuum Science and Technology B 27, 209, 2009). No measured shift was compared for Ge.", "limits": "There is no silicon channel, gate metal or fixed charge, and the layer was put at the interface by hand. The potentials have no explicit long-range electrostatics. PET-MAD's energies favour large dipoles more than r²SCAN's do, so it probably exaggerates differences between layers. The slab's free faces can set its gap. The melt's height is fixed by an assumed volume for each oxide, which the added thickness mostly repeats.", "note": "This is one small glass. Its step scatters from glass to glass by 0.6 to 1.2 V, depending on the layer, so only the mean of many is a prediction. A state's shares are as our DFT code divides it among the atoms, and another division would give other shares.", "caution": "Some of these results are doubtful; see the notes after them.", "zero_of_the_shifts": "The blank only adds HfO₂ to HfO₂, which should shift nothing, yet its vacuum step lies 0.26 ± 0.05 V from that of the stack with no layer, for an unknown cause. So the zero of these shifts is unsure by about that much, and those from the blank were mostly more negative than the measured ones. This layer's mean shift is negative from the blank and positive from the stack with no layer, so the calculation doesn't show which way it moves a threshold.", "threshold_shift_of_all_cells_V": {"mean": -0.14, "standard_error": 0.072, "cells": 127, "mean_from_the_stack_with_no_layer": 0.128}, "r2SCAN": {"vacuum_step_hafnia_less_silica_eV": -1.995, "slab_gap_eV": 4.207, "highest_filled_state_shares": {"O": 0.96, "Si": 0.0, "Hf": 0.02, "Ge": 0.02, "Dy": 0.0}, "lowest_empty_state_shares": {"O": 0.4, "Si": 0.0, "Hf": 0.59, "Ge": 0.0, "Dy": 0.01}, "threshold_shift_V": 0.7, "largest_force_left_eV_per_angstrom": 0.502, "dopants": {"Dy": {"effective_coordination_number": 5.28, "oxygen_bond_angstrom": 2.263, "share_of_its_oxygens_on_Si": 0.09, "share_of_its_oxygens_on_Hf": 0.91}, "Ge": {"effective_coordination_number": 3.96, "oxygen_bond_angstrom": 1.744, "share_of_its_oxygens_on_Si": 0.48, "share_of_its_oxygens_on_Hf": 0.38}}, "Si_O_Si_bridges": 42, "oxygens_on_one_Si": 12, "O_O_bonds": 0}, "structure_from_the_learned_potentials": {"cell_angstrom": [10.5, 10.5, 29.0], "elements": "O O Si O O O O Si O O O Si O O O Si O Si Si O O O O O O O Si O Si Si O O O Si O O Si O Si O Si O O O O Si O O Si O Si O O O O Si O O Si O O Si Si O O Si Si O Si Si O O O O Hf O O O O O O O O O Hf Hf O Hf Hf O O Hf O Hf O O O Hf O Hf Hf O O O O O O Hf Hf O O O Hf Hf O O Hf O Hf O O Hf O O O Hf O O O O Hf Hf O Hf O O O Hf O O O O Hf Hf O Ge O O O Dy Ge O O O Ge Ge O O O O Ge O O Ge O O Dy", "tags": "10001001100001100100101100100110101011111001100111110011100001001111001122121112221222121112211211212121222122111212121122221221111222112111212111111111111111111111111", "positions_angstrom": [[6.48, 9.048, 9.775], [10.329, 9.98, 5.364], [3.38, 1.358, 6.067], [6.757, 5.049, 8.261], [0.823, 9.29, 9.804], [6.169, 8.656, 5.564], [4.841, 9.188, 7.746], [9.328, 0.025, 15.088], [4.647, 7.164, 12.014], [3.032, 5.545, 5.139], [8.821, 7.913, 5.44], [7.364, 7.682, 6.107], [7.902, 3.769, 6.292], [8.661, 7.469, 10.061], [3.061, 1.705, 10.101], [0.332, 0.782, 6.183], [10.494, 8.426, 7.472], [4.218, 2.034, 9.041], [10.331, 9.633, 8.562], [9.469, 2.91, 8.288], [9.391, 4.233, 10.707], [4.723, 3.605, 8.888], [5.88, 5.248, 10.833], [5.389, 0.902, 9.246], [10.488, 4.592, 6.584], [1.016, 7.548, 5.173], [10.274, 3.51, 9.585], [3.54, 8.05, 5.802], [9.413, 3.357, 6.728], [5.313, 5.746, 12.312], [9.938, 4.079, 13.422], [0.295, 0.471, 7.786], [0.541, 2.332, 10.352], [10.304, 8.426, 5.842], [5.253, 9.793, 12.815], [1.853, 0.997, 5.747], [1.076, 9.32, 11.42], [7.606, 8.441, 12.176], [3.98, 3.11, 12.71], [7.608, 3.566, 12.46], [1.832, 1.786, 11.133], [9.912, 2.078, 5.86], [6.963, 6.157, 5.804], [7.004, 3.017, 10.018], [0.848, 4.621, 9.054], [3.625, 4.202, 5.905], [1.872, 6.428, 7.305], [2.376, 8.621, 12.149], [7.836, 8.491, 9.116], [3.99, 9.374, 10.23], [6.089, 4.275, 9.527], [2.459, 2.761, 12.27], [3.558, 1.579, 7.674], [3.666, 2.724, 5.216], [5.18, 2.554, 11.753], [5.165, 9.792, 9.207], [1.009, 5.715, 15.164], [4.324, 0.111, 5.6], [2.386, 6.914, 5.821], [5.187, 4.408, 6.273], [7.48, 7.823, 7.707], [8.914, 7.637, 11.67], [4.714, 9.126, 6.145], [2.556, 3.998, 7.129], [10.268, 8.507, 12.006], [8.939, 4.518, 12.231], [6.799, 2.474, 11.542], [4.144, 4.716, 12.789], [6.7, 4.818, 6.65], [1.29, 4.928, 7.54], [8.868, 6.15, 12.29], [8.784, 9.801, 8.961], [6.334, 5.739, 23.797], [1.084, 8.493, 22.036], [2.909, 3.313, 18.665], [1.076, 5.766, 21.845], [1.29, 4.746, 18.153], [3.189, 3.588, 16.502], [9.972, 4.53, 20.142], [4.588, 8.495, 22.024], [4.586, 0.52, 21.839], [6.334, 0.489, 23.792], [8.696, 5.951, 15.201], [2.831, 5.741, 23.79], [9.836, 9.613, 22.334], [8.082, 1.776, 23.429], [2.792, 4.626, 20.232], [8.083, 7.025, 23.426], [1.02, 0.793, 19.673], [2.737, 1.835, 20.099], [4.465, 4.778, 18.266], [4.584, 1.778, 23.423], [4.582, 3.244, 22.034], [4.452, 0.622, 19.764], [6.274, 4.593, 20.16], [9.834, 8.178, 23.861], [1.226, 10.017, 18.012], [8.12, 0.386, 19.674], [6.332, 8.18, 23.848], [4.674, 6.104, 19.693], [4.584, 7.03, 23.418], [8.584, 1.132, 16.066], [6.332, 2.93, 23.858], [7.215, 1.671, 18.283], [1.08, 3.241, 22.033], [9.831, 5.736, 23.797], [8.09, 8.49, 22.036], [1.538, 10.116, 15.95], [9.829, 4.36, 22.326], [9.83, 2.928, 23.854], [6.542, 7.04, 19.234], [9.649, 1.787, 19.46], [8.064, 5.739, 19.756], [2.83, 4.361, 22.326], [9.901, 9.829, 20.112], [2.837, 8.18, 23.847], [2.852, 8.574, 18.462], [9.837, 0.488, 23.805], [10.081, 3.447, 18.239], [2.896, 7.161, 19.994], [2.831, 2.929, 23.853], [2.837, 9.613, 22.322], [8.089, 0.514, 21.848], [4.585, 5.765, 21.841], [9.655, 6.95, 19.535], [1.082, 1.777, 23.425], [2.838, 0.489, 23.79], [1.224, 2.203, 18.173], [6.291, 4.683, 16.225], [6.278, 10.25, 20.275], [6.188, 3.663, 17.922], [6.334, 4.362, 22.328], [8.08, 3.237, 22.034], [1.081, 7.027, 23.425], [2.743, 9.845, 20.154], [5.736, 2.224, 16.289], [8.081, 5.764, 21.844], [1.094, 6.022, 19.738], [4.323, 7.278, 17.883], [4.528, 9.784, 18.283], [1.079, 0.518, 21.844], [3.076, 0.818, 16.061], [6.34, 9.613, 22.323], [6.082, 8.481, 17.584], [1.329, 0.389, 11.774], [6.952, 5.928, 15.22], [8.115, 4.364, 18.295], [6.543, 7.404, 16.03], [9.923, 3.643, 16.3], [2.501, 6.015, 16.511], [7.028, 9.983, 12.711], [8.152, 10.182, 14.031], [4.73, 2.3, 18.696], [6.2, 9.993, 16.241], [10.044, 4.819, 15.023], [3.993, 2.243, 15.76], [4.278, 2.364, 14.083], [0.289, 0.534, 14.603], [6.35, 5.873, 13.553], [9.914, 9.298, 16.039], [6.948, 0.95, 16.655], [2.509, 8.432, 16.202], [7.878, 9.409, 18.296], [4.114, 8.784, 11.868], [1.27, 7.262, 18.081], [7.302, 0.952, 11.777], [9.906, 8.574, 18.101]]}, "structure_after_r2SCAN": {"cell_angstrom": [10.5, 10.5, 29.0], "elements": "O O Si O O O O Si O O O Si O O O Si O Si Si O O O O O O O Si O Si Si O O O Si O O Si O Si O Si O O O O Si O O Si O Si O O O O Si O O Si O O Si Si O O Si Si O Si Si O O O O Hf O O O O O O O O O Hf Hf O Hf Hf O O Hf O Hf O O O Hf O Hf Hf O O O O O O Hf Hf O O O Hf Hf O O Hf O Hf O O Hf O O O Hf O O O O Hf Hf O Hf O O O Hf O O O O Hf Hf O Ge O O O Dy Ge O O O Ge Ge O O O O Ge O O Ge O O Dy", "tags": "10001001100001100100101100100110101011111001100111110011100001001111001122121112221222121112211211212121222122111212121122221221111222112111212111111111111111111111111", "positions_angstrom": [[6.44, 9.094, 9.771], [10.329, 9.98, 5.364], [3.38, 1.358, 6.067], [6.757, 5.049, 8.261], [0.78, 9.265, 9.813], [6.169, 8.656, 5.564], [4.841, 9.188, 7.746], [8.761, 0.188, 15.178], [4.63, 7.267, 11.676], [3.032, 5.545, 5.139], [8.821, 7.913, 5.44], [7.364, 7.682, 6.107], [7.902, 3.769, 6.292], [8.577, 7.494, 10.075], [3.037, 1.771, 10.12], [0.332, 0.782, 6.183], [10.494, 8.426, 7.472], [4.193, 2.051, 9.042], [10.331, 9.633, 8.562], [9.469, 2.91, 8.288], [9.377, 4.218, 10.757], [4.723, 3.605, 8.888], [5.91, 5.284, 10.799], [5.368, 0.932, 9.261], [10.488, 4.592, 6.584], [1.016, 7.548, 5.173], [10.25, 3.515, 9.598], [3.54, 8.05, 5.802], [9.413, 3.357, 6.728], [5.12, 5.831, 12.137], [9.775, 4.18, 13.516], [0.295, 0.471, 7.786], [0.499, 2.304, 10.332], [10.304, 8.426, 5.842], [5.033, 9.813, 12.767], [1.853, 0.997, 5.747], [0.966, 9.302, 11.425], [7.485, 8.491, 12.182], [3.784, 3.3, 12.687], [7.506, 3.628, 12.506], [1.778, 1.762, 11.126], [9.912, 2.078, 5.86], [6.963, 6.157, 5.804], [6.909, 3.005, 10.1], [0.829, 4.619, 9.056], [3.625, 4.202, 5.905], [1.872, 6.428, 7.305], [2.261, 8.565, 12.11], [7.795, 8.525, 9.109], [3.879, 9.474, 10.152], [6.08, 4.282, 9.524], [2.336, 2.694, 12.323], [3.558, 1.579, 7.674], [3.666, 2.724, 5.216], [5.08, 2.594, 11.987], [5.125, 9.828, 9.191], [0.462, 5.953, 15.304], [4.324, 0.111, 5.6], [2.386, 6.914, 5.821], [5.187, 4.408, 6.273], [7.48, 7.823, 7.707], [8.782, 7.673, 11.682], [4.714, 9.126, 6.145], [2.556, 3.998, 7.129], [10.142, 8.538, 12.022], [8.842, 4.555, 12.248], [6.676, 2.52, 11.64], [3.838, 4.859, 12.314], [6.7, 4.818, 6.65], [1.29, 4.928, 7.54], [8.716, 6.182, 12.292], [8.776, 9.809, 8.949], [5.721, 6.034, 23.901], [0.471, 8.788, 22.14], [2.332, 3.564, 18.774], [0.463, 6.061, 21.949], [0.697, 5.012, 18.262], [2.578, 3.79, 16.641], [9.368, 4.794, 20.247], [3.975, 8.79, 22.128], [3.974, 0.815, 21.943], [5.722, 0.784, 23.896], [8.187, 6.037, 15.151], [2.219, 6.036, 23.895], [9.224, 9.908, 22.438], [7.47, 2.071, 23.533], [2.21, 4.899, 20.328], [7.47, 7.32, 23.53], [0.427, 1.063, 19.774], [2.144, 2.094, 20.2], [3.9, 5.031, 18.34], [3.971, 2.073, 23.527], [3.97, 3.539, 22.138], [3.858, 0.874, 19.868], [5.671, 4.878, 20.285], [9.221, 8.473, 23.965], [0.689, 10.311, 18.098], [7.51, 0.632, 19.752], [5.719, 8.476, 23.952], [4.08, 6.35, 19.784], [3.971, 7.325, 23.522], [7.94, 1.341, 16.035], [5.719, 3.225, 23.962], [6.649, 1.881, 18.316], [0.467, 3.536, 22.137], [9.218, 6.031, 23.901], [7.477, 8.785, 22.14], [0.974, 10.367, 16.011], [9.216, 4.655, 22.43], [9.218, 3.223, 23.958], [5.949, 7.287, 19.318], [9.044, 2.038, 19.548], [7.459, 5.987, 19.856], [2.218, 4.656, 22.43], [9.305, 10.097, 20.205], [2.224, 8.475, 23.952], [2.276, 8.848, 18.566], [9.224, 0.783, 23.909], [9.486, 3.703, 18.347], [2.31, 7.427, 20.09], [2.219, 3.224, 23.957], [2.224, 9.908, 22.426], [7.477, 0.809, 21.952], [3.972, 6.06, 21.945], [9.048, 7.195, 19.624], [0.469, 2.072, 23.529], [2.226, 0.784, 23.894], [0.633, 2.471, 18.294], [5.775, 4.801, 16.247], [5.678, 10.533, 20.384], [5.605, 3.879, 17.976], [5.721, 4.657, 22.432], [7.468, 3.532, 22.138], [0.468, 7.322, 23.529], [2.139, 10.112, 20.262], [5.08, 2.373, 16.432], [7.468, 6.06, 21.948], [0.494, 6.287, 19.84], [3.737, 7.529, 17.97], [3.957, 10.032, 18.389], [0.467, 0.813, 21.948], [2.488, 1.108, 15.827], [5.728, 9.908, 22.427], [5.507, 8.659, 17.621], [1.278, 0.362, 11.772], [6.454, 6.04, 15.241], [7.508, 4.59, 18.405], [6.057, 7.484, 16.149], [9.383, 3.836, 16.401], [1.926, 6.286, 16.66], [6.792, 9.993, 12.695], [7.619, 10.12, 14.208], [4.167, 2.568, 18.862], [5.604, 10.16, 16.308], [9.579, 4.959, 15.085], [3.408, 2.559, 15.748], [3.945, 3.138, 14.246], [-0.305, 0.7, 14.633], [5.877, 5.943, 13.567], [9.376, 9.552, 16.2], [6.339, 1.134, 16.702], [1.928, 8.692, 16.317], [7.272, 9.636, 18.399], [3.959, 8.826, 11.757], [0.678, 7.536, 18.203], [7.176, 0.991, 11.86], [9.343, 8.859, 18.252]]}, "notes_on_the_results": {"known_limit": "Where our DFT code holds a lanthanide's 4f shell in the core, it uses pslibrary's PAW files with an added f projector. That projector was set by agreement with VASP, so a repeat in VASP isn't wholly independent. "}, "run_times": ["melt and quench of 2 cells with the learned potential PET-MAD, 64 runs (167 atoms): 2,056 to 4,812 s each on 4 vCPUs (AMD EPYC, Intel Xeon).", "r²SCAN relaxation in our DFT code, 127 runs (167 atoms): 103 to 2,742 s each on 16 vCPUs (AMD EPYC, Intel Xeon).", "HSE06 single point in our DFT code, 4 runs (167 atoms): 572 to 2,752 s each on 16 vCPUs (AMD EPYC, Intel Xeon)."]}